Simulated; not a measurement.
{"material": "amorphous SiO₂/largely crystalline HfO₂ with an oxide layer of 50% Eu and 50% Zr", "family": "dipole layers between amorphous silica and largely crystalline hafnia", "design": {"dopant": "Zr", "codopant": "Eu", "share": 50}, "added_cations_1e14_per_cm2": {"Eu": 3.63, "Zr": 3.63}, "method": "Learned potentials made this structure. NEP89 quenched the two films, and PET-MAD relaxed them, and then, with every mass set to 25 u, melted the middle of the stack at 5000 K, held it at 3200 K for 4.5 ps, cooled it to 1400 K in 9 ps and then to 100 K, and relaxed it. r²SCAN in VASP at 420 eV (PAW, Γ point, dipole correction) then relaxed it for up to 12 steps, towards 0.12 eV/Å. Atoms tagged 0 stayed where the potentials put them, and those tagged 2 moved as one body. A threshold shift is the vacuum step of a blank, which is the same stack with a layer of HfO₂, less this stack's. The learned potential is poor for open 4f shells, so it melted Y in place of Eu, and only the DFT relaxation tells the two apart. There Eu is trivalent, with its 4f electrons held in the core, so their levels are left out of the gap. Our DFT code has no PAW file of Eu, Gd or Yb with 4f in the core, so VASP calculated these cells. The undoped ones are our DFT code's.", "check_against_measurements": "This method missed its check: for six elements, differences between mean shifts were 0.32 V off, where 0.25 was allowed and predicting no change gives 0.44. That supports a large change's direction, and not its size. The other quantities are unchecked. No measured shift was compared for Eu. No measured shift was compared for Zr.", "limits": "There is no silicon channel, gate metal or fixed charge, and the layer was put at the interface by hand. The potentials have no explicit long-range electrostatics. PET-MAD's energies favour large dipoles more than r²SCAN's do, so it probably exaggerates differences between layers. The slab's free faces can set its gap. The melt's height is fixed by an assumed volume for each oxide, which the added thickness mostly repeats.", "note": "This is one small glass. Its step scatters from glass to glass by 0.6 to 1.2 V, depending on the layer, so only the mean of many is a prediction. A state's shares are of its weight inside VASP's PAW spheres, and another division would give other shares.", "zero_of_the_shifts": "The blank only adds HfO₂ to HfO₂, which should shift nothing, yet its vacuum step lies 0.26 ± 0.05 V from that of the stack with no layer, for an unknown cause. So the zero of these shifts is unsure by about that much, and those from the blank were mostly more negative than the measured ones.", "threshold_shift_of_all_cells_V": {"mean": -0.274, "standard_error": 0.07, "cells": 127, "mean_from_the_stack_with_no_layer": -0.013}, "r2SCAN": {"vacuum_step_hafnia_less_silica_eV": -1.784, "slab_gap_eV": 4.021, "highest_filled_state_shares": {"O": 0.93, "Si": 0.0, "Hf": 0.07, "Eu": 0.0, "Zr": 0.01}, "lowest_empty_state_shares": {"O": 0.11, "Si": 0.0, "Hf": 0.16, "Eu": 0.05, "Zr": 0.67}, "threshold_shift_V": 0.191, "largest_force_left_eV_per_angstrom": 0.142, "dopants": {"Eu": {"effective_coordination_number": 5.33, "oxygen_bond_angstrom": 2.319, "share_of_its_oxygens_on_Si": 0.47, "share_of_its_oxygens_on_Hf": 0.53}, "Zr": {"effective_coordination_number": 4.74, "oxygen_bond_angstrom": 2.079, "share_of_its_oxygens_on_Si": 0.21, "share_of_its_oxygens_on_Hf": 0.74}}, "Si_O_Si_bridges": 43, "oxygens_on_one_Si": 10, "O_O_bonds": 0}, "structure_from_the_learned_potentials": {"cell_angstrom": [10.5, 10.5, 29.0], "elements": "O O O Si O Si O Si O O O Si Si O Si O Si O O Si O O O Si Si O O O Si Si O Si O Si O Si O Si O Si O O Si O Si O O O O Si O O O O O O O O O O Si O Si O Si O O O O O Si O O O O O Hf O Hf Hf Hf Hf O O O O Hf O O Hf O O Hf O O Hf O O Hf O O O Hf O O O O Hf O Hf Hf O O O Hf O Hf O Hf O Hf O O Hf O O O O O O O O O O Hf Hf O Hf O Hf O O Hf O O Eu O O O O O O O Eu Eu O Zr Zr O Zr O Eu O O Zr O", "tags": "0001011001011100000101101101110001101010100110110100101011000011010100011111211122112121222222122211211121212212221112121112222121121121221221121111111111111111111111", "positions_angstrom": [[5.747, 2.725, 7.48], [1.735, 3.892, 5.512], [0.318, 4.396, 7.658], [6.136, 3.191, 8.966], [6.294, 5.914, 7.34], [3.369, 6.354, 12.652], [3.681, 5.661, 11.22], [0.259, 4.372, 6.031], [9.318, 0.576, 5.25], [7.972, 3.695, 11.531], [5.131, 6.697, 5.245], [9.648, 8.797, 11.015], [0.84, 4.86, 9.125], [2.192, 4.103, 9.616], [8.843, 1.992, 5.91], [10.344, 5.91, 5.628], [7.461, 5.685, 8.442], [9.013, 8.357, 5.89], [1.593, 8.544, 7.614], [2.923, 9.101, 13.85], [6.5, 4.325, 5.29], [5.605, 8.809, 9.701], [9.675, 7.554, 11.988], [5.953, 2.95, 5.891], [1.505, 8.007, 9.121], [6.411, 7.837, 12.07], [3.918, 0.04, 8.477], [10.324, 2.475, 11.981], [9.551, 3.987, 11.615], [4.232, 8.931, 8.86], [9.634, 3.344, 5.42], [9.035, 6.769, 6.092], [1.346, 0.962, 8.282], [3.486, 4.143, 10.61], [5.772, 2.435, 12.383], [6.416, 5.857, 5.711], [0.301, 8.731, 9.886], [2.049, 9.017, 6.131], [6.626, 2.004, 9.938], [10.226, 0.905, 8.313], [7.111, 6.57, 9.761], [4.352, 7.884, 7.583], [3.193, 3.701, 6.24], [1.209, 6.426, 9.129], [6.798, 8.012, 10.518], [0.735, 9.336, 5.274], [2.958, 8.398, 9.745], [8.377, 4.305, 15.927], [9.304, 1.963, 7.479], [7.062, 2.326, 11.467], [8.743, 6.346, 7.665], [9.842, 10.011, 7.586], [5.356, 1.126, 14.775], [4.4, 3.028, 5.327], [3.073, 0.134, 13.339], [3.531, 5.275, 6.721], [4.838, 3.847, 9.73], [3.097, 3.127, 11.856], [7.236, 1.981, 5.575], [2.794, 10.474, 6.239], [9.833, 9.723, 5.986], [7.792, 6.409, 5.137], [9.6, 1.07, 11.422], [8.068, 1.152, 11.931], [3.943, 6.858, 6.347], [9.742, 1.128, 9.826], [7.516, 4.09, 8.76], [8.165, 8.932, 10.367], [2.828, 7.73, 5.534], [3.059, 2.506, 7.362], [2.815, 0.906, 7.592], [3.32, 8.009, 12.67], [0.314, 1.886, 18.27], [1.188, 6.989, 17.807], [5.963, 6.235, 15.722], [5.651, 3.612, 16.271], [0.51, 5.55, 23.433], [10.164, 4.533, 10.222], [6.195, 1.614, 16.445], [0.554, 3.373, 19.612], [2.261, 8.214, 22.328], [7.509, 5.55, 23.433], [8.317, 1.241, 15.974], [2.522, 0.062, 19.265], [7.511, 6.803, 21.849], [4.667, 1.992, 17.938], [9.259, 8.214, 22.331], [4.499, 5.981, 13.754], [7.508, 4.079, 22.045], [5.756, 2.963, 22.335], [0.509, 9.329, 22.046], [9.258, 4.402, 23.86], [7.511, 0.298, 23.439], [7.507, 1.552, 21.857], [8.75, 0.179, 18.775], [0.509, 0.297, 23.439], [5.764, 9.651, 23.861], [2.259, 4.4, 23.863], [0.816, 5.334, 16.573], [2.38, 2.693, 20.186], [7.512, 9.331, 22.042], [5.735, 0.144, 19.637], [7.237, 6.46, 19.724], [5.766, 2.732, 20.182], [5.754, 1.595, 23.812], [7.38, 7.816, 18.062], [2.258, 6.843, 23.801], [0.467, 6.887, 19.731], [5.759, 6.846, 23.803], [4.008, 5.55, 23.431], [5.63, 3.922, 18.431], [4.006, 4.077, 22.043], [9.257, 9.649, 23.863], [9.261, 1.593, 23.812], [7.814, 6.194, 16.407], [9.17, 6.08, 19.921], [4.327, 4.984, 15.649], [2.257, 1.59, 23.814], [5.637, 8.984, 18.488], [5.757, 4.405, 23.857], [3.941, 1.353, 19.715], [10.338, 4.413, 18.038], [1.862, 5.238, 19.748], [2.257, 2.96, 22.338], [0.509, 6.802, 21.848], [4.01, 6.803, 21.848], [2.262, 9.648, 23.858], [0.539, 3.575, 15.54], [9.262, 6.844, 23.805], [7.188, 5.231, 18.11], [3.921, 7.988, 17.989], [0.509, 1.55, 21.856], [2.317, 7.804, 20.249], [10.163, 8.704, 19.758], [9.257, 2.962, 22.337], [3.582, 6.334, 19.6], [4.006, 1.551, 21.856], [5.762, 8.214, 22.329], [7.396, 2.56, 18.046], [4.012, 0.298, 23.439], [4.014, 9.33, 22.045], [9.189, 2.78, 20.253], [7.564, 1.451, 19.732], [0.509, 4.077, 22.046], [2.519, 6.182, 15.819], [0.081, 6.939, 13.682], [0.73, 9.532, 17.142], [10.114, 10.132, 11.909], [3.934, 8.769, 15.124], [6.361, 10.132, 16.998], [1.506, 8.602, 14.54], [7.843, 8.02, 15.29], [3.393, 3.4, 14.555], [8.488, 9.607, 16.753], [5.884, 7.819, 14.136], [10.025, 4.811, 12.906], [2.318, 8.179, 16.588], [4.196, 1.885, 13.417], [9.927, 6.434, 15.767], [9.333, 2.846, 16.72], [5.423, 5.404, 19.913], [1.401, 3.657, 13.436], [5.826, 7.954, 20.194], [4.012, 5.06, 17.774], [0.54, 10.359, 18.926], [1.914, 5.786, 13.128]]}, "structure_after_r2SCAN": {"cell_angstrom": [10.5, 10.5, 29.0], "elements": "O O O Si O Si O Si O O O Si Si O Si O Si O O Si O O O Si Si O O O Si Si O Si O Si O Si O Si O Si O O Si O Si O O O O Si O O O O O O O O O O Si O Si O Si O O O O O Si O O O O O Hf O Hf Hf Hf Hf O O O O Hf O O Hf O O Hf O O Hf O O Hf O O O Hf O O O O Hf O Hf Hf O O O Hf O Hf O Hf O Hf O O Hf O O O O O O O O O O Hf Hf O Hf O Hf O O Hf O O Eu O O O O O O O Eu Eu O Zr Zr O Zr O Eu O O Zr O", "tags": "0001011001011100000101101101110001101010100110110100101011000011010100011111211122112121222222122211211121212212221112121112222121121121221221121111111111111111111111", "positions_angstrom": [[5.747, 2.725, 7.48], [1.735, 3.892, 5.512], [0.318, 4.396, 7.658], [6.187, 3.142, 8.957], [6.294, 5.914, 7.34], [3.576, 6.062, 12.744], [3.742, 5.418, 11.272], [0.259, 4.372, 6.031], [9.318, 0.576, 5.25], [8.059, 3.63, 11.53], [5.131, 6.697, 5.245], [9.705, 8.682, 11.004], [0.893, 4.818, 9.117], [2.218, 4.02, 9.619], [8.843, 1.992, 5.91], [10.344, 5.91, 5.628], [7.461, 5.685, 8.442], [9.013, 8.357, 5.89], [1.593, 8.544, 7.614], [3.178, 8.773, 13.884], [6.5, 4.325, 5.29], [5.647, 8.823, 9.682], [9.773, 7.39, 11.904], [5.953, 2.95, 5.891], [1.55, 7.974, 9.114], [6.495, 7.826, 12.044], [3.918, 0.04, 8.477], [10.374, 2.336, 11.906], [9.645, 3.873, 11.578], [4.258, 8.933, 8.858], [9.634, 3.344, 5.42], [9.035, 6.769, 6.092], [1.346, 0.962, 8.282], [3.542, 3.949, 10.58], [5.878, 2.409, 12.392], [6.416, 5.857, 5.711], [0.354, 8.706, 9.875], [2.049, 9.017, 6.131], [6.706, 1.958, 9.922], [10.226, 0.905, 8.313], [7.107, 6.555, 9.758], [4.352, 7.884, 7.583], [3.193, 3.701, 6.24], [1.272, 6.385, 9.133], [6.839, 8.009, 10.485], [0.735, 9.336, 5.274], [2.997, 8.376, 9.743], [8.88, 3.611, 15.664], [9.304, 1.963, 7.479], [7.143, 2.273, 11.454], [8.743, 6.346, 7.665], [9.842, 10.011, 7.586], [5.782, 0.596, 14.526], [4.4, 3.028, 5.327], [3.248, -0.185, 13.396], [3.531, 5.275, 6.721], [4.878, 3.759, 9.685], [3.235, 2.816, 11.731], [7.236, 1.981, 5.575], [2.794, 10.474, 6.239], [9.833, 9.723, 5.986], [7.792, 6.409, 5.137], [9.615, 0.939, 11.41], [8.097, 1.064, 11.94], [3.943, 6.858, 6.347], [9.723, 1.028, 9.82], [7.516, 4.09, 8.76], [8.231, 8.879, 10.345], [2.828, 7.73, 5.534], [3.059, 2.506, 7.362], [2.815, 0.906, 7.592], [3.456, 7.702, 12.669], [0.941, 1.144, 18.145], [1.675, 6.368, 17.632], [6.564, 5.684, 15.513], [6.19, 2.977, 16.046], [1.187, 4.797, 23.175], [10.215, 4.456, 10.191], [6.756, 0.943, 16.169], [1.206, 2.675, 19.382], [2.938, 7.462, 22.07], [8.186, 4.798, 23.175], [8.894, 0.601, 15.749], [3.135, -0.663, 19.019], [8.187, 6.05, 21.592], [5.285, 1.29, 17.698], [9.936, 7.461, 22.073], [4.836, 5.708, 13.708], [8.184, 3.326, 21.788], [6.433, 2.21, 22.077], [1.185, 8.577, 21.788], [9.935, 3.65, 23.602], [8.188, -0.454, 23.181], [8.184, 0.8, 21.6], [9.335, -0.528, 18.618], [1.186, -0.455, 23.182], [6.441, 8.899, 23.603], [2.936, 3.648, 23.605], [1.486, 4.711, 16.395], [3.04, 1.969, 19.946], [8.189, 8.579, 21.784], [6.378, -0.549, 19.353], [7.919, 5.744, 19.473], [6.408, 2.025, 19.939], [6.431, 0.842, 23.554], [8.04, 7.104, 17.795], [2.934, 6.09, 23.543], [1.062, 6.15, 19.525], [6.436, 6.093, 23.545], [4.685, 4.798, 23.173], [6.265, 3.233, 18.183], [4.683, 3.325, 21.785], [9.934, 8.897, 23.606], [9.938, 0.84, 23.554], [8.414, 5.507, 16.174], [9.824, 5.233, 19.688], [4.909, 4.486, 15.503], [2.934, 0.838, 23.556], [6.337, 8.285, 18.245], [6.434, 3.652, 23.599], [4.559, 0.622, 19.459], [11.02, 3.699, 17.809], [2.524, 4.542, 19.478], [2.934, 2.208, 22.08], [1.186, 6.05, 21.59], [4.686, 6.05, 21.59], [2.939, 8.896, 23.601], [1.034, 2.956, 15.38], [9.938, 6.091, 23.547], [7.838, 4.52, 17.866], [4.601, 7.322, 17.835], [1.186, 0.798, 21.598], [2.942, 7.087, 20.005], [10.623, 7.906, 19.728], [9.934, 2.21, 22.079], [4.25, 5.638, 19.384], [4.683, 0.799, 21.598], [6.439, 7.462, 22.071], [7.967, 1.861, 17.797], [4.688, -0.455, 23.181], [4.691, 8.578, 21.787], [9.828, 2.058, 20.013], [8.17, 0.79, 19.505], [1.186, 3.325, 21.788], [3.188, 5.705, 15.828], [0.184, 6.744, 13.686], [1.172, 8.876, 17.185], [10.13, 10.015, 11.934], [4.283, 8.419, 15.084], [6.929, 9.399, 16.633], [1.822, 8.229, 14.661], [8.615, 7.344, 14.973], [3.763, 3.038, 14.502], [9.248, 8.967, 16.538], [6.338, 7.527, 14.156], [10.208, 4.641, 12.861], [2.875, 7.657, 16.586], [4.46, 1.518, 13.407], [10.486, 5.718, 15.738], [9.892, 2.233, 16.515], [6.109, 4.707, 19.673], [1.6, 3.317, 13.249], [6.529, 7.252, 19.949], [4.655, 4.42, 17.594], [1.078, 9.68, 18.961], [2.156, 5.473, 13.326]]}, "run_times": ["melt and quench of 2 cells with the learned potential PET-MAD, 64 runs (166 atoms): 3,130 to 5,239 s each on 4 vCPUs (AMD EPYC, Intel Xeon).", "r²SCAN relaxation in VASP, 128 runs (166 atoms): 823 to 12,157 s each on 16 vCPUs (AMD EPYC, Intel Xeon).", "HSE06 single point in VASP, 4 runs (166 atoms): 1,653 to 2,322 s each on 16 vCPUs (AMD EPYC, Intel Xeon)."]}